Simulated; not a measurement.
{"formula": "LiBC4O8", "space_group": "Pnma", "property": "elastic stiffness", "method": {"name": "r²SCAN, from the stresses under strains of about 1% with the atoms relaxed, at 0 K", "program": "dft", "known_error": "In our tests of r²SCAN on semiconductors and insulators without moments, the bulk modulus was typically 6% from the measured one (167 crystals), and the shear modulus 4%, mostly too high (57)."}, "notes": ["The constants are the independent ones, in Voigt's notation, with x along a and y in the plane of a and b.", "The first three moduli are a polycrystal's, as Hill's means of Reuss's and Voigt's bounds, and they give the sound speeds and the Debye temperature. The hydrostatic bulk modulus is a single crystal's, in the limit of zero pressure. The minimum conductivity is Cahill's estimate of what vibrations alone would carry in the same solid fully disordered, at high temperature, and isn't the crystal's.", "An elastically stable crystal can still have unstable vibrations.", "The remaining notes are on the crystal's structure and ground state.", "The gap in r²SCAN is typically 20 to 30% too narrow, by our tests."], "structure": {"cell": {"a": 6.428, "b": 7.476, "c": 13.188}, "sites": [["Li", "4c", 0.0213, 0.25, 0.1817], ["B", "4c", 0.0927, 0.25, 0.5414], ["C", "4c", 0.2607, 0.25, 0.0178], ["C", "4c", 0.4117, 0.25, 0.1069], ["C", "8d", 0.1477, 0.6466, 0.1446], ["O", "4c", 0.0732, 0.25, 0.0276], ["O", "4c", 0.1013, 0.25, 0.428], ["O", "4c", 0.3557, 0.25, 0.1948], ["O", "4c", 0.368, 0.25, 0.934], ["O", "8d", 0.0311, 0.5485, 0.1891], ["O", "8d", 0.1985, 0.0949, 0.584]], "relaxed_in": "r²SCAN", "starting_structure": "a measured one from the Crystallography Open Database"}, "values": {"bulk_modulus_GPa": 19.0, "shear_modulus_GPa": 13.7, "young_modulus_GPa": 33.1, "poisson_ratio": 0.21, "elastically_stable": true, "elastic_constants_GPa": {"C11": 32.8, "C12": 3.6, "C13": 14.9, "C22": 62.6, "C23": 6.2, "C33": 29.5, "C44": 11.9, "C55": 19.1, "C66": 10.0}, "density_g_per_cm3": 2.03, "hydrostatic_bulk_modulus_GPa": 18.7, "bulk_modulus_bounds_GPa": [18.7, 19.4], "shear_modulus_bounds_GPa": [12.5, 14.9], "universal_anisotropy_index": 1.0, "bulk_over_shear_modulus": 1.39, "young_moduli_along_x_y_z_GPa": [25.3, 61.3, 22.4], "linear_compressibilities_along_x_y_z_per_TPa": [19.3, 12.7, 21.5], "longitudinal_sound_speed_km_per_s": 4.28, "transverse_sound_speed_km_per_s": 2.59, "mean_sound_speed_km_per_s": 2.87, "debye_temperature_K": 380, "minimum_lattice_thermal_conductivity_W_per_m_K": 1.0}, "ground_state": {"method": "r²SCAN", "program": "dft", "energy_above_hull_meV_per_atom": 115, "magnetic_order": "none"}, "run_times": {"this_property": ["r²SCAN relaxation in a fixed cell for the elastic constants, 7 runs (56 atoms, 36 k-points): from 19 s (3 steps) to 1.8 min (7 steps) on 16 vCPUs, summing to 7.2 min."]}}